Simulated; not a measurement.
{"formula": "ZrIn5", "space_group": "Cm", "property": "plasma frequency and Fermi velocity", "method": {"name": "r²SCAN", "program": "The DFT code and BoltzTraP2 26.3.1", "known_error": "In our tests on 28 metals, its plasma frequencies missed the measured ones by 13% in the median and were mostly too high, most of all in the magnets Fe and FeSn, at 1.7 and 2.6 times the measured."}, "notes": ["BoltzTraP2 interpolated the bands from 1102 irreducible k-points. The sums over the Fermi surface are at 300 K, without spin–orbit coupling. The plasma frequency is Drude's, unscreened. All electrons are taken to have one mean free path λ, which isn't calculated. Correlations that make electrons heavier are left out."], "values": {"plasma_frequency_eV": 5.0, "rms_fermi_velocity_1e5_m_per_s": 7.04, "resistivity_times_mean_free_path_1e-16_ohm_m2": 15.2, "lowest_plasma_frequency_eV": 4.42, "highest_plasma_frequency_eV": 5.61, "resistivity_times_mean_free_path_along_best_axis_1e-16_ohm_m2": 13.5, "resistivity_times_mean_free_path_along_worst_axis_1e-16_ohm_m2": 19.7}, "structure": {"cell": {"a": 11.862, "b": 3.29, "c": 8.13, "beta": 113.91}, "sites": [["Zr", "2a", 0, 0, 0], ["In", "2a", 0.0157, 0, 0.6213], ["In", "2a", 0.302, 0, 0.6974], ["In", "2a", 0.4244, 0, 0.2722], ["In", "2a", 0.6976, 0, 0.3399], ["In", "2a", 0.7183, 0, 0.9658]], "relaxed_in": "r²SCAN", "starting_structure": "a calculated one from the Alexandria database"}, "ground_state": {"method": "r²SCAN", "program": "dft", "energy_above_hull_meV_per_atom": 119, "magnetic_order": "none"}, "notes_on_the_results": {"notes": ["The plasma frequency is 5.61 eV at 2° from a, 4.91 along b and 4.42 at 2° from the normal to the ab plane, with a root mean square of 5.00. On their own k-mesh, these sums have 0.47 states per eV and atom at the Fermi level.", "The resistivity times λ is 13.5 × 10⁻¹⁶ Ω m² along b, 13.8 at 2° from a and 19.7 at 2° from the normal to the ab plane, with a harmonic mean of 15.2."]}, "run_times": {"this_property": ["r²SCAN single point with band energies (6 atoms, 288 k-points, bands at 144 k-points): 38 s on 4 vCPUs (Intel Xeon).", "r²SCAN single point with band energies, 4 runs (6 atoms, 288 k-points): from 21 s (bands at 320 k-points) to 88 s (bands at 1,102 k-points) on 16 vCPUs (Intel Xeon), summing to 2.8 min.", "BoltzTraP2, band interpolation and Boltzmann transport, 3 runs (6 atoms, 5 bands): from 9 s (396 irreducible k-points) to 10 s (1,102 irreducible k-points) on 4 vCPUs (AMD EPYC), summing to 29 s.", "Together these used 50 vCPU-minutes."]}}